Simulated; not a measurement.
{"formula": "TiRh5P", "space_group": "P4/mmm", "property": "orbital make-up of the electronic states", "method": {"name": "r²SCAN, with Löwdin's projections of the states", "program": "our DFT code", "known_error": "In our tests on 61 crystals, our DFT code and VASP agreed within 0.05 eV on a centre and 1 point on a share nine times in ten, but another choice of orbitals often changes a share by 10 to 60% of itself, and typically moves a centre by 0.1 eV, or by 0.3 for an early metal's d and 0.7 for a metal's p."}, "notes": ["Our DFT code projects the states on free atoms' orbitals, made orthogonal by Löwdin's method, and our own script averages over energy, so counts and shares are approximate.", "A shell's centre is the mean energy of the middle 80% of its filled states, over all its element's atoms, and its marks are the means around their 10% and 90% points. Its count includes its share of the bonds, so a formally empty shell has one too.", "Energies are from the Fermi level, and states are counted down to −12 eV, or −17 for Ti 3d and P 3p. A shell may have gaps between its marks, so its centre is a mean and needn't be a level. Weight in a distant band can pull a mark far out, and the centre too.", "Densities of states are of both spins, and are converged to about 5%, except beside narrow peaks and in dips. Those at the Fermi level are averaged over about 0.1 eV, so beside a steep edge they take in its tail.", "The rest of the states lies in shells that aren't named, such as most elements' outer s, or in no orbital, as between the atoms. Most metals' empty p shells aren't projected on, so their neighbours' counts and shares take in part of that weight."], "structure": {"cell": {"a": 3.859, "c": 6.576}, "sites": [["Ti", "1a", 0, 0, 0], ["Rh", "1c", 0.5, 0.5, 0], ["Rh", "4i", 0, 0.5, 0.2903], ["P", "1d", 0.5, 0.5, 0.5]], "relaxed_in": "r²SCAN", "starting_structure": "a calculated one from the Open Quantum Materials Database"}, "values": {"filled_shells": {"Ti 3d": {"electrons_per_atom": 2.7, "centre_eV": -2.28, "lower_mark_eV": -4.5, "upper_mark_eV": -0.5}, "Rh 4d": {"electrons_per_atom": 8.2, "centre_eV": -2.78, "lower_mark_eV": -5.1, "upper_mark_eV": -0.8}, "P 3p": {"electrons_per_atom": 3.4, "centre_eV": -5.43, "lower_mark_eV": -6.9, "upper_mark_eV": -1.4}}, "states_at_the_fermi_level_per_eV_per_atom": 0.52, "mean_states_per_eV_per_atom_in_ranges_from_the_fermi_level": {"−1.5 to 0 eV": 1.1, "−0.3 to 0 eV": 0.64, "0 to 0.3 eV": 0.64, "0 to 1.5 eV": 0.41}, "shares_at_the_fermi_level_percent": {"Rh 4d": 74, "Ti 3d": 8, "P 3p": 4, "the rest": 15}, "states_at_the_fermi_level_per_eV_per_atom_of_its_element": {"Ti 3d": 0.29, "Rh 4d": 0.54, "P 3p": 0.13}}, "ground_state": {"method": "r²SCAN", "program": "our DFT code", "energy_above_hull_meV_per_atom": 24, "magnetic_order": "none"}, "notes_on_the_results": {"notes": ["Within 1.5 eV of the Fermi level the density of states, per eV and atom and averaged over about 0.1 eV, is highest (1.57) at −0.95 eV. Within 1.5 eV of the Fermi level it is lowest (0.13) at +1.20 eV."]}, "run_times": {"this_property": ["Our DFT code, r²SCAN single point with density of states (7 atoms, 486 k-points, 2,890-point k-mesh for the density of states): 34 s on 4 vCPUs (AMD EPYC)."]}}